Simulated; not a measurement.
{"formula": "SrCu2F8", "space_group": "I-4", "property": "refractive index and optical absorption", "method": {"name": "r²SCAN by independent particles, moved to HSE06's gap, without excitons, local fields, phonons or spin–orbit coupling", "program": "dft"}, "notes": ["The onsets share the error of HSE06's gap. In our one test on a compound with trivalent Cu, Ag or Au, the mixed-valent AgO, HSE06's gap was a few tenths of an eV narrower than the measured one, though it often overstates other metals' gaps between d levels.", "Coordinates of k are in the reciprocal axes of the conventional cell.", "The remaining notes are on the crystal's structure and ground state.", "In our tests on oxides and fluorides of Cu or Ag that is beyond divalent, the gap in r²SCAN was typically 45 to 65% narrower than HSE06's, which may itself be too wide."], "caution": "Some of these results are doubtful; see the notes after them.", "structure": {"cell": {"a": 9.149, "c": 6.821}, "sites": [["Sr", "2a", 0, 0, 0], ["Sr", "2c", 0, 0.5, 0.25], ["Cu", "8g", 0.1591, 0.2168, 0.622], ["F", "8g", 0.0174, 0.8296, 0.7004], ["F", "8g", 0.0506, 0.7799, 0.2781], ["F", "8g", 0.1, 0.3878, 0.5458], ["F", "8g", 0.1647, 0.2489, 0.0295]], "relaxed_in": "r²SCAN", "starting_structure": "a guess, made by putting other elements into a known structure and scaling its cell"}, "values": {"refractive_index_at_long_wavelengths": 1.67, "electronic_permittivity": 2.8, "refractive_index_at_589_nm": 1.72, "refractive_index_at_589_nm_by_polarisation": {"across c": 1.79, "along c": 1.55}, "birefringence_at_long_wavelengths": 0.212, "birefringence_at_589_nm": 0.24, "abbe_number": 20, "onset_of_direct_absorption_at_1_per_μm_eV": 3.99, "onset_above_band_gap_eV": 0.07, "onset_of_direct_absorption_at_10_per_μm_eV": 4.13, "direct_absorption_at_589_nm_per_μm": 0, "efficiency_of_an_ideal_solar_cell_0.5_μm_thick_by_direct_absorption_percent": 0.0}, "ground_state": {"method": "r²SCAN", "program": "dft", "energy_above_hull_meV_per_atom": 50, "magnetic_order": "none"}, "notes_on_the_results": {"notes": ["The shift to HSE06's gap, of 2.10 eV, is probably set by d or f levels. It would then be false for the other transitions, and this spectrum far from the real one.", "Every transition is moved up by 2.10 eV, which makes the least direct gap 3.99 eV, as in HSE06. The band gap in HSE06 is 3.93 eV, and without phonons nothing is absorbed between the two.", "The transition across r²SCAN's least direct gap, at a point near k = (0.58, 0.42, 0), is forbidden or nearly so: its Kane energy 2|p|²/m is under 0.01 eV. The first transition at that point whose mean Kane energy is 1 eV or more lies 2.99 eV higher.", "The polarisations' onsets lie close together: their spread, from where one reaches 1 per μm to where all do, is 0.01 eV.", "Up to 11 eV, the mean ε₂, smoothed by 0.1 eV, has peaks of 1.2 at 4.3 eV, 2.7 at 5.5 eV and 6.2 at 6.9 eV.", "The shift exceeds the gap that it corrects, so the strength of the absorption near the edge is uncertain.", "If this gap lies between the filled and the empty d levels of Cu, HSE06 may overstate it, since in pyrite it sets such levels over 1 eV farther apart than GW does (Zhang and Jiang, 2021, Front. Chem. 9, 747972). The onsets would then be too high, and the index too low.", "In hindsight, the test on AgO probably shows no error of HSE06's."], "on_the_method": {"known_error": "In our test on pyrite, in which so large a shift was set by d levels, this method put the edge of absorption over 1 eV too high."}}, "run_times": {"this_property": ["HSE06 single point with band energies (22 atoms, 45 k-points, bands at 6 k-points): 40 s on 16 vCPUs (Intel Xeon).", "r²SCAN single point with independent-particle optics (22 atoms, 4×4×4 k-mesh, 177 bands, k·p interpolation between the k-points): 1.7 min on 4 vCPUs (Intel Xeon).", "r²SCAN single point with independent-particle optics (22 atoms, 4×4×4 k-mesh, 1 k-point for the optics, 41 empty bands): 58 s on 4 vCPUs (Intel Xeon).", "Together these used 21 vCPU-minutes."]}}